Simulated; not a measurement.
{"formula": "BaTiO3", "space_group": "P4mm", "property": "a dopant's or impurity's charge states, levels and formation energy", "of": {"defect": "interstitial Mg"}, "series": ["Guests between the atoms in BaTiO3 (P4mm)", "Mg between the atoms in different crystals"], "results": {"r²SCAN": {"method": {"name": "r²SCAN supercell at one k-point, searched from several starting structures in PBEsol, corrected for its size, and set against HSE06's band edges, with the energies of the states that are stable or nearly so from a larger supercell of 130 atoms", "program": "VASP 6.6.1 for the supercells and the alignment of the band edges, and our DFT code for the host's permittivities, gap in HSE06 and competing phases, with our own scripts for the search, the relaxations and the size correction", "known_error": "As it's run here, against 10 measured levels of interstitials (all in Si or Ge), this method was 0.08 eV off on average, or 7% of the gap (18% at worst), where guessing mid-gap is 27% off. Any that it didn't find in the gap (2) count as at its edge. That passed our mark. The tests of the method as it's run here weren't blind: the calculation, and our rules for which values count, were refined after results on those cases had been seen, though nothing was fitted to them. Formation energies were checked only for 8 interstitial 3d metals in Si, and were 0.43 eV (16%) from measured ones on average, and mostly too low.", "formation_energies": "They are VASP's, all lowered by 0.25 eV, which is our DFT code's difference from it on single points at a charge of +2, each with its own elements. That is because VASP's PAW files here are lighter."}, "values": {"host_band_gap_in_HSE06_eV": 3.31, "stable_charges": [2, 1, 0], "further_charges_may_be_stable": true, "transition_levels": [{"charges": "+2/+1", "rests_on": "a hydrogen-like model with r²SCAN's band mass", "above_valence_band_eV": 3.3, "below_conduction_band_eV": 0.0, "kind": "shallow donor"}, {"charges": "+1/0", "rests_on": "a hydrogen-like model with r²SCAN's band mass", "above_valence_band_eV": 3.31, "below_conduction_band_eV": 0.0, "kind": "shallow donor"}], "formation_energy_with_fermi_level_at_valence_band_top_eV": {"+2": -3.53, "+1": -0.22, "0": 3.08}, "formation_energy_with_fermi_level_in_mid_gap_eV": -0.22, "growth_for_these_energies": {"favours_the_defect": "most", "chemical_potentials_from_elements_at_0_K_eV": {"Mg": -0.55}, "in_equilibrium_with": ["solid Ti₂O from the Materials Project", "solid MgO from the Materials Project", "solid Ba₂TiO₄ from the Materials Project"]}}, "bader_charges": {"method": "Bader's partition of r²SCAN's density in our DFT code, on VASP's structures and spins, in units of e. They are usually much smaller than formal charges.", "by_the_cell's_charge": {"+2": {"guest": 1.71, "nearest_neighbours": [{"element": "O", "count": 4, "mean_charge": -1.41, "in_the_perfect_crystal": -1.3}]}}}, "second_code": {"method": "Our DFT code repeated the stable states in r²SCAN as single points on VASP's structures and spins, with its own PAW files and its own energies of the elements. It then searched each for a lower electronic state, with the spin free and the atoms held. The structures, the band edges, any change in a larger supercell and any hydrogen-like estimate are taken from the first calculation, so those aren't checked.", "formation_energy_from_the_elements_in_mid_gap": {"dft_eV": -0.78, "difference_as_percent": -48.2}, "search_by_charge": {"+2": "It found no state more than 0.05 eV lower."}}}, "HSE06": {"method": {"name": "HSE06 supercell at one k-point, with the atoms relaxed from where r²SCAN left them after a search in PBEsol, and corrected for its size, with r²SCAN's changes of energy in a larger supercell of 130 atoms", "program": "Our DFT code, after the semilocal runs in VASP 6.6.1, with our own scripts for the search, the relaxations and the size correction", "known_error": "As it's run here, against 9 measured levels of interstitials (all in Si or Ge), this method was 0.13 eV off on average, or 12% of the gap (28% at worst), where guessing mid-gap is 26% off. Any that it didn't find in the gap (2) count as at its edge. That missed our pass mark, since it lacked over a fifth of the levels. It gave no value for 1 more. The tests of the method as it's run here weren't blind: the calculation, and our rules for which values count, were refined after results on those cases had been seen, though nothing was fitted to them."}, "values": {"host_band_gap_eV": 3.35, "stable_charges": [2, 1, 0], "further_charges_may_be_stable": true, "transition_levels": [{"charges": "+2/+1", "rests_on": "a hydrogen-like model with r²SCAN's band mass", "above_valence_band_eV": 3.35, "below_conduction_band_eV": 0.0, "kind": "shallow donor"}, {"charges": "+1/0", "rests_on": "a hydrogen-like model with r²SCAN's band mass", "above_valence_band_eV": 3.35, "below_conduction_band_eV": 0.0, "kind": "shallow donor"}]}}, "DD-RSH-CAM": {"method": {"name": "DD-RSH-CAM supercell at one k-point, with the atoms relaxed from where r²SCAN left them after a search in PBEsol, and corrected for its size, with r²SCAN's changes of energy in a larger supercell of 130 atoms", "program": "Our DFT code, after the semilocal runs in VASP 6.6.1, with our own scripts for the search, the relaxations and the size correction", "known_error": "As it's run here, against 9 measured levels of interstitials (all in Si or Ge), this method was 0.23 eV off on average, or 20% of the gap (54% at worst), and mostly too high, where guessing mid-gap is 26% off. Any that it didn't find in the gap (2) count as at its edge. That missed our pass mark, since it lacked over a fifth of the levels. It gave no value for 1 more. The tests of the method as it's run here weren't blind: the calculation, and our rules for which values count, were refined after results on those cases had been seen, though nothing was fitted to them."}, "values": {"host_band_gap_eV": 4.31, "stable_charges": [2, 1, 0], "further_charges_may_be_stable": true, "transition_levels": [{"charges": "+2/+1", "above_valence_band_eV": 3.86, "below_conduction_band_eV": 0.46}, {"charges": "+1/0", "above_valence_band_eV": null, "below_conduction_band_eV": null}], "capture_of_a_carrier": {"charge_before": 1, "captures": "hole", "zero_phonon_line_eV": 3.86, "relaxation_energy_eV": 1.02, "mean_phonon_energy_meV": 87, "huang_rhys_factor": 11.7, "classical_barrier_to_nonradiative_capture_eV": 1.97, "emission_peak_if_radiative_eV": 2.83, "emission_width_at_300_K_eV": 0.73}}}}, "formation_energy_from_the_elements_in_mid_gap": {"about": "The guest comes from its element at 0 K, and any atom that it replaces returns to its own, so no compound limits their chemical potentials. The Fermi level is in the middle of HSE06's gap, and each method has its own lowest charge there. The elements have r²SCAN's structures and magnetic orders in each method, but for weak moments and moves worth under 0.05 eV, and any change that r²SCAN found in a larger supercell is added in each. Unless it's noted otherwise, the r²SCAN and rev-vdW-DF2 values are VASP's, shifted by our DFT code's difference from it on single points in r²SCAN. The HSE06 value comes from the same code and supercells as its levels, with no dispersion forces. The rev-vdW-DF2 value comes from single points in VASP on r²SCAN's structures and spins, at each charge within 0.5 eV of the lowest in r²SCAN. HSE06's and rev-vdW-DF2's formation energies haven't been checked against measurements. The shift of VASP's values is 0.25 eV downwards.", "r²SCAN": {"program": "VASP, shifted towards our DFT code", "charge": 2, "energy_eV": -0.78}, "HSE06": {"program": "our DFT code", "charge": 2, "energy_eV": -0.76, "by_charge_with_fermi_level_at_valence_band_top_eV": {"+2": -4.11}}, "rev-vdW-DF2": {"program": "VASP, shifted towards our DFT code", "charge": 2, "energy_eV": -0.47}, "agreement": {"on_the_sign": "they agree", "spread_eV": 0.31, "spread_as_percent_of_the_mean_size": 46}}, "explaining_quantities": {"about": "These are for the first supercell, and the charges that came out stable, except those whose energy is only an estimate. Each functional relaxes from the last one's structure, and stops once it's predicted to gain under 8 meV more (16 in r²SCAN, after its first step), so distances may be a few hundredths of an Å off its own minimum, or still the last one's. One k-point can split bonds that should be equal, by as much as 6% for a soft centre in a narrow gap, and so a splitting of that size doesn't show a real distortion. A guest's move off its site may be false too. Orbitals are Kohn–Sham ones at the supercell's one k-point, which misses the band edges, and count from that functional's own valence-band top with no correction for the cell's charge, so they aren't transition levels. The nearest atoms needn't all be bonded.", "host_band_edges_on_r²SCAN's_structure_with_the_mean_potentials_aligned": {"r²SCAN": {"valence_band_top_eV": 0.0, "conduction_band_bottom_eV": 2.18}, "HSE06": {"valence_band_top_eV": -0.72, "conduction_band_bottom_eV": 2.58}}, "r²SCAN": {"moments_and_shares": "within VASP's atomic spheres", "by_charge": {"+2": {"nearest_atoms_Å": {"O": [1.91, 1.92, 1.92, 1.92]}, "largest_move_of_a_host_atom_Å": 0.54, "the_cell's_moment_μB": 0, "highest_filled_orbital": {"eV": -0.42, "percent_on_the_guest": 0}, "lowest_empty_orbital": {"eV": 2.48, "percent_on_the_guest": 0}}}}, "HSE06": {"moments_and_shares": "Hirshfeld's and Voronoi's, in our DFT code", "by_charge": {"+2": {"nearest_atoms_Å": {"O": [1.92, 1.92, 1.92, 1.92]}, "largest_move_of_a_host_atom_Å": 0.58, "the_cell's_moment_μB": 0, "highest_filled_orbital": {"eV": -0.44, "percent_on_the_guest": 0}, "lowest_empty_orbital": {"eV": 3.7, "percent_on_the_guest": 0}}}}, "DD-RSH-CAM": {"moments_and_shares": "Hirshfeld's and Voronoi's, in our DFT code", "by_charge": {"+2": {"nearest_atoms_Å": {"O": [1.91, 1.91, 1.91, 1.91]}, "largest_move_of_a_host_atom_Å": 0.6, "the_cell's_moment_μB": 0, "highest_filled_orbital": {"eV": -0.45, "percent_on_the_guest": 0}, "lowest_empty_orbital": {"eV": 4.68, "percent_on_the_guest": 0}}, "+1": {"nearest_atoms_Å": {"O": [1.9, 1.9, 1.91, 1.91]}, "largest_move_of_a_host_atom_Å": 0.61, "the_cell's_moment_μB": 1, "moment_on_the_guest_μB": 0.0, "highest_filled_orbital": {"eV": 1.75, "percent_on_the_guest": 0}, "lowest_empty_orbital": {"eV": 4.62, "percent_on_the_guest": 0}}}}}, "structure": {"host": {"relaxed_in": "r²SCAN", "relaxed_by": "our DFT code", "cell": {"a": 3.972, "c": 4.113}, "sites": [["Ba", "1a", 0, 0, 0], ["Ti", "1b", 0.5, 0.5, 0.4818], ["O", "1b", 0.5, 0.5, 0.0394], ["O", "2c", 0.5, 0, 0.5223]], "starting_structure": "a measured one from the Crystallography Open Database"}, "defect_in_r²SCAN": {"supercell_vectors_Å": [[-3.972, -7.944, -4.113], [3.972, -7.944, 4.113], [-7.944, 3.972, 4.113]], "the_16_nearest_atoms_from_the_guest_by_charge_Å": {"+2": [["O", 0.01, -1.91, 0.01], ["O", -1.92, 0.0, 0.03], ["O", 1.92, 0.01, 0.04], ["O", 0.0, 1.92, 0.04], ["Ba", 0.01, 0.03, 2.54], ["Ba", -0.03, -0.02, -2.56], ["Ti", 2.02, 2.03, -0.16], ["Ti", 2.02, -2.04, -0.17], ["Ti", -2.04, -2.03, -0.15], ["Ti", -2.04, 2.04, -0.16], ["O", 1.95, 1.96, -1.98], ["O", -1.98, 1.98, -1.98], ["O", -1.98, -1.98, -1.99], ["O", 1.98, -1.97, -2.0], ["O", -1.95, -1.95, 2.15], ["O", 1.97, -1.97, 2.2]]}}}, "notes": {"on all the methods": ["By its imaginary polar vibration the perfect crystal would distort at 0 K, and these numbers are for the undistorted form.", "Charges from +2 to 0 were calculated, in a supercell of 60 atoms whose images lie 9.8 Å apart. There, at one mean-value k-point, away from Γ, VASP relaxed 22 defect structures with PBEsol, and then, with r²SCAN, the best at each charge that the defect held. A relaxation stops, often at its first step in the second functional, once it is predicted to gain under 4 meV more in the first or 8 meV in the second (16 after its first step), and that gain is counted. One that runs out of steps may have up to 50 meV left. The size correction (after Kumagai and Oba) uses a static permittivity taken as 21 to over 200 by axis. In our DFT code's perturbation theory with r²SCAN a polar vibration is imaginary, at 130i cm⁻¹, so the crystal has no static permittivity of its own, and that vibration is taken as real and very soft. Of the structures in PBEsol, 12 began from random places, at a charge of +2. Where PBEsol left other forms near the best there, the lowest few were relaxed in r²SCAN too. That stage found no clearly lower state that is counted.", "Only its likeliest places and some random ones were calculated, so a lower one may have been missed.", "A guest that takes a host atom's site, and leaves that atom between the others, can count as this defect too, but the search often misses such forms. The values aren't compared with those of the two as separate defects, which may cost less.", "Only the nearest neighbours are listed, so longer bonds may be left out.", "Every value leaves out spin–orbit coupling, which in r²SCAN hardly changes the host's gap.", "The host was relaxed with its symmetry kept. On a coarser k-mesh that both codes took, VASP's gap with the supercell's PAW files differs from our DFT code's in HSE06 by −0.095 eV (−2.9%), and in DD-RSH-CAM by −0.104 eV (−2.4%). The conduction-band bottom is set by our DFT code's gap, so depths below it from VASP's cells would change by as much against VASP's own.", "DD-RSH-CAM's share of exact exchange comes from the electronic permittivity in r²SCAN, and wasn't made self-consistent. Fitted to the screening in the random-phase approximation on r²SCAN's bands, its inverse range is 1.45 Å⁻¹.", "The search can still miss a lower structure. In 91 settled defects of a random sample, twelve further random starting structures at each charge that they held lowered the least energy at some Fermi level by over 0.1 eV in 11, in r²SCAN's first supercell. The median of those falls was 0.4 eV (17% of the gap), and the largest 1.9 eV. Counting unstable charges too, 27 of 424 states fell by over 0.1 eV. This record's values include no such further random structures.", "To scale any error here, 0.1 eV is 3% of this crystal's gap in HSE06. The tests and other runs of ours that the methods' notes cite mostly used earlier builds of the programs."], "on r²SCAN": ["Aligned by the mean electrostatic potential, HSE06's valence-band top lies 0.73 eV below r²SCAN's, and its conduction-band bottom 0.40 eV above r²SCAN's, whose gap is 2.18 eV with the supercell's settings. Unless it is said below, a deep level stays put while those edges move, so its depth changes by that edge's shift.", "With r²SCAN, VASP also relaxed the states that are stable or nearly so in a larger supercell, of 130 atoms whose images lie 12.6 Å apart, and corrected them likewise. That changed their energies by −0.02 eV at +2. The results include those changes, while the structures are the first cell's. Any other charge takes the change of the nearest one that was repeated. Counting from the valence-band top, the first cell alone gave (+2/+1) shallow, under 0.01 eV from the conduction-band bottom by a hydrogen-like model; (+1/0) shallow, under 0.01 eV from the conduction-band bottom by a hydrogen-like model.", "The level (+2/+1) is shallow: no deeper state of its electron was found by a search that began in PBEsol, and a hydrogen-like model with a calculated band mass of 0.67 free-electron masses binds it by under 0.01 eV. The level (+1/0) is shallow: no deeper state of its electron was found by a search that began in PBEsol, and a hydrogen-like model with a calculated band mass of 0.67 free-electron masses binds it by under 0.01 eV.", "At a charge of +2, it has 4 O at 1.92 Å.", "From its element at 0 K, whatever else that would form, it costs 0.55 eV less.", "No run was made at a negative charge, since the search stops where PBEsol shows no level of the defect's own for more electrons, so such a state isn't ruled out.", "O₂ is taken as no richer than at 1000 K and 1 bar, and all else is at 0 K. With the Fermi level less than 1.76 eV above the valence-band top its energy is below zero, so it would form until it had pushed the Fermi level back.", "In such a compound of Ti, HSE06's gap may be too wide as well as too narrow, and the levels' depths err with it. The edges' error also passes into the formation energies of charged states, and of those with a shallow or localised carrier.", "The chemical potentials rest on energies at 0 K in r²SCAN, by our DFT code, of the elements, the host and any competing phases, each relaxed within its symmetry and searched for lower magnetic states in small cells. Those phases were picked from lists of known and predicted crystals by earlier calculations and learned potentials' estimates, so one may have been missed. Unmeasured cells that seem to be only the host with a little of the guest weren't counted."], "on HSE06": ["Our DFT code then relaxed the perfect cell and two of the defect's structures in HSE06, on the same lattice. The perfect cell's atoms moved by up to 0.03 Å, which gained 0.16 eV, and the defect's structures were given the same moves beforehand. The valence-band top and the gap of 3.35 eV are HSE06's by our DFT code for the crystal's own cell, whose atoms were relaxed likewise, but on a k-mesh and with its symmetry kept. That widened the gap by 0.04 eV.", "At each structure's end our DFT code searched for a lower electronic state, with the net spin free. The atoms were held in that search, so it can miss a state that is lower only once they have moved. For the states that count it found none more than 0.03 eV lower.", "With r²SCAN, VASP also relaxed the states that are stable or nearly so in a larger supercell, of 130 atoms whose images lie 12.6 Å apart, and corrected them likewise. That changed their energies by −0.02 eV at +2. HSE06 wasn't run in that cell, and its energies at those charges are given the same changes. Any other charge takes the change of the nearest one that was repeated.", "As the Fermi level rises through the gap, the defect's charge goes from +2 to +1, then 0. (+2/+1) is shallow: no deeper state of its electron was found, and a hydrogen-like model with a calculated band mass of 0.67 free-electron masses binds it by under 0.01 eV. (+1/0) is shallow: no deeper state of its electron was found, and a hydrogen-like model with a calculated band mass of 0.67 free-electron masses binds it by under 0.01 eV. No negative state was found to be stable in the gap.", "Counting from the valence-band top, the study from r²SCAN's energies, in HSE06's gap of 3.31 eV on r²SCAN's structure, has (+2/+1) shallow, under 0.01 eV from the conduction-band bottom by a hydrogen-like model; (+1/0) shallow, under 0.01 eV from the conduction-band bottom by a hydrogen-like model.", "At a charge of +2, it has 4 O at 1.92 Å.", "The defect's own relaxation in HSE06 gained 0.03 eV at +2 and 0.18 eV at +1.", "No run was made at a negative charge, since the search stops where PBEsol shows no level of the defect's own for more electrons, so such a state isn't ruled out.", "A shallow level's depth isn't the hybrid's own, since the model takes the mass and permittivity that the study in r²SCAN used. In such a compound of Ti, HSE06's gap may be too wide as well as too narrow, and the levels' depths err with it."], "on DD-RSH-CAM": ["Our DFT code then relaxed the perfect cell and two of the defect's structures in DD-RSH-CAM, on the same lattice. The perfect cell's atoms moved by up to 0.04 Å, which gained 0.24 eV, and the defect's structures were given the same moves beforehand. The valence-band top and the gap of 4.31 eV are DD-RSH-CAM's by our DFT code for the crystal's own cell, whose atoms were relaxed likewise, but on a k-mesh and with its symmetry kept. That widened the gap by 0.05 eV. DD-RSH-CAM's share of exact exchange falls from 100% at short range to 18% at long range, which is the inverse of the crystal's electronic permittivity, and is half way between at 0.3 Å. Where a band edge is made of d levels whose shell isn't full, DD-RSH-CAM's gap can be far too wide: by 1 to 3 eV in the monoxides from MnO to NiO (Liu et al., 2020, J. Phys.: Condens. Matter 32, 015502). In our tests it is 0.7 eV too wide in TiO₂, whose shell is empty, and in LiCoO₂, whose cobalt has no moment, it is 6.5 eV where HSE06 gives 4.2.", "At each structure's end our DFT code searched for a lower electronic state, with the net spin free. The atoms were held in that search, so it can miss a state that is lower only once they have moved. For the states that count it found none more than 0.03 eV lower.", "With r²SCAN, VASP also relaxed the states that are stable or nearly so in a larger supercell, of 130 atoms whose images lie 12.6 Å apart, and corrected them likewise. That changed their energies by −0.02 eV at +2. DD-RSH-CAM wasn't run in that cell, and its energies at those charges are given the same changes. Any other charge takes the change of the nearest one that was repeated.", "As the Fermi level rises through the gap, the defect's charge goes from +2 to +1, then 0. (+2/+1) lies 3.86 eV above the valence-band top and 0.46 eV below the conduction-band bottom. (+1/0) isn't settled: at a charge of 0, a further electron may well be held like the one before it, but this method can't show by how much. It isn't known whether the defect can turn negative.", "Counting from the valence-band top, the study from r²SCAN's energies, in HSE06's gap of 3.3 eV, has (+2/+1) shallow, under 0.01 eV from the conduction-band bottom by a hydrogen-like model; (+1/0) shallow, under 0.01 eV from the conduction-band bottom by a hydrogen-like model.", "At a charge of +2, it has 4 O at 1.91 Å. At a charge of +1, with one unpaired electron and 80% of the atoms' spin on one Ti, it has 4 O at 1.91 Å.", "The defect's own relaxation in DD-RSH-CAM gained 0.04 eV at +2 and 0.61 eV at +1.", "At a charge of +1 the defect can capture a hole from the valence-band top, which frees 3.86 eV. The atoms then move, by 1.4 amu^½ Å in mass-weighted distance, and give 1.02 eV to phonons, so the emission peaks at 2.83 eV. Of that relaxation, 0.28 eV is the correction for the cell's size, mostly for the ions' polarisation beyond it. The motion and its forces are only those within the cell. By the forces that set off that motion, the phonons' mean energy is 87 meV, and so the Huang–Rhys factor is 12. That makes the band 0.70 eV wide at half its height in the cold, and 0.73 eV at 300 K. The two states' parabolas cross 2.0 eV up, which is the classical barrier to capture without light. Any error in DD-RSH-CAM's gap passes into these energies. Stiff modes rule the phonons' mean energy, so the Huang–Rhys factor is a lower bound. This hybrid's light, as it's calculated here, wasn't checked against measurement."]}, "run_times": ["HSE06 single point, with a search for lower states, in our DFT code (60 atoms): 20 s on one H200.", "HSE06 relaxation, with a search for lower states, in our DFT code (60 atoms): 17 s on one H200.", "HSE06 band edges of the host in our DFT code (5 atoms): 8 s on 16 vCPUs (AMD EPYC).", "HSE06 relaxation of the host's own cell in our DFT code (5 atoms): 14 s on 8 vCPUs (AMD EPYC).", "HSE06 band edges of the host in our DFT code (5 atoms): 40 s on 8 vCPUs (Intel Xeon).", "HSE06 relaxation, with a search for lower states, in our DFT code, 2 runs (61 atoms): 469 to 1,687 s each on 8 vCPUs (Intel Xeon).", "DD-RSH-CAM single point, with a search for lower states, in our DFT code (60 atoms): 43 s on one H200.", "DD-RSH-CAM relaxation, with a search for lower states, in our DFT code (60 atoms): 17 s on one H200.", "DD-RSH-CAM band edges of the host in our DFT code (5 atoms): 9 s on 16 vCPUs (AMD EPYC).", "DD-RSH-CAM relaxation of the host's own cell in our DFT code (5 atoms): 21 s on 8 vCPUs (AMD EPYC).", "DD-RSH-CAM band edges of the host in our DFT code (5 atoms): 21 s on 8 vCPUs (AMD EPYC).", "DD-RSH-CAM relaxation, with a search for lower states, in our DFT code, 2 runs (61 atoms): 874 to 2,385 s each on 8 vCPUs (AMD EPYC, Intel Xeon).", "DD-RSH-CAM single point, with a search for lower states, in our DFT code (61 atoms): 140 s on 8 vCPUs (AMD EPYC).", "HSE06 single point of a reference in our DFT code (2 atoms): 24 s on 8 vCPUs (AMD EPYC).", "r²SCAN single point, with a search for lower states, in our DFT code, 2 runs (60 to 61 atoms): 31 to 37 s each on 8 vCPUs (AMD EPYC).", "r²SCAN single point of a reference in our DFT code (2 atoms): 4 s on 8 vCPUs (AMD EPYC)."]}